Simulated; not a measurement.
{"material": "amorphous SiO₂/largely crystalline HfO₂ with an oxide layer of 50% Ce and 50% Li", "family": "dipole layers between amorphous silica and largely crystalline hafnia", "design": {"dopant": "Li", "codopant": "Ce", "share": 50}, "added_cations_1e14_per_cm2": {"Ce": 3.63, "Li": 3.63}, "method": "Learned potentials made this structure. NEP89 quenched the two films, and PET-MAD relaxed them, and then, with every mass set to 25 u, melted the middle of the stack at 5000 K, held it at 3200 K for 4.5 ps, cooled it to 1400 K in 9 ps and then to 100 K, and relaxed it. r²SCAN at 500 eV (PAW, Γ point, dipole correction) then relaxed it for up to 12 steps, towards 0.12 eV/Å. Atoms tagged 0 stayed where the potentials put them, and those tagged 2 moved as one body. The undoped stacks' and crystalline oxides' values were calculated beforehand in the DFT code, with the same PAW files. A threshold shift is the vacuum step of a blank, which is the same stack with a layer of HfO₂, less this stack's.", "check_against_measurements": "This method missed its check: for six elements, differences between mean shifts were 0.32 V off, where 0.25 was allowed and predicting no change gives 0.44. That supports a large change's direction, and not its size. The other quantities are unchecked. No measured shift was compared for Ce. No measured shift was compared for Li.", "limits": "There is no silicon channel, gate metal or fixed charge, and the layer was put at the interface by hand. The potentials have no explicit long-range electrostatics. PET-MAD's energies favour large dipoles more than r²SCAN's do, so it probably exaggerates differences between layers. The slab's free faces can set its gap. The melt's height is fixed by an assumed volume for each oxide, which the added thickness mostly repeats.", "note": "This is one small glass. Its step scatters from glass to glass by 0.6 to 1.2 V, depending on the layer, so only the mean of many is a prediction. A state's shares are as the DFT code divides it among the atoms, and another division would give other shares.", "zero_of_the_shifts": "The blank only adds HfO₂ to HfO₂, which should shift nothing, yet its vacuum step lies 0.26 ± 0.05 V from that of the stack with no layer, for an unknown cause. So the zero of these shifts is unsure by about that much, and those from the blank were mostly more negative than the measured ones.", "threshold_shift_of_all_cells_V": {"mean": -0.729, "standard_error": 0.064, "cells": 121, "mean_from_the_stack_with_no_layer": -0.467}, "r2SCAN": {"vacuum_step_hafnia_less_silica_eV": -1.428, "slab_gap_eV": 0.944, "highest_filled_state_shares": {"O": 0.92, "Si": 0.04, "Hf": 0.0, "Li": 0.02, "Ce": 0.01}, "lowest_empty_state_shares": {"O": 0.04, "Si": 0.0, "Hf": 0.0, "Li": 0.0, "Ce": 0.96}, "threshold_shift_V": -0.18, "largest_force_left_eV_per_angstrom": 0.056, "dopants": {"Ce": {"effective_coordination_number": 4.14, "oxygen_bond_angstrom": 2.175, "share_of_its_oxygens_on_Si": 0.39, "share_of_its_oxygens_on_Hf": 0.61}, "Li": {"effective_coordination_number": 3.03, "oxygen_bond_angstrom": 1.946, "share_of_its_oxygens_on_Si": 0.77, "share_of_its_oxygens_on_Hf": 0.46}}, "Si_O_Si_bridges": 42, "oxygens_on_one_Si": 12, "O_O_bonds": 0}, "structure_from_the_learned_potentials": {"cell_angstrom": [10.5, 10.5, 28.0], "elements": "O O O Si O Si O Si O O O Si Si O Si O Si O O Si O O O Si Si O O O Si Si O Si O Si O Si O Si O Si O O Si O Si O O O O Si O O O O O O O O O O Si O Si O Si O O O O O Si O Hf Hf O Hf O O O O O O Hf O Hf Hf O Hf O Hf O O O O O Hf Hf Hf O O Hf O Hf O O O O Hf Hf O O O Hf O O O Hf O O Hf O O O Hf O O O O O O Hf O Hf O O O Hf O O Hf O O Hf O Li O O O O O O Li Ce O O Li Li Ce O O Ce Ce", "tags": "111010011010001111101001000000111001010101100100101101010011110010001110222112122122121111221112111212121121212122121122212221212111212212121221111111111111111111", "positions_angstrom": [[2.512, 5.688, 9.729], [4.631, 0.194, 9.645], [2.154, 10.158, 9.953], [3.048, 6.274, 8.311], [5.66, 5.759, 9.595], [3.704, 4.766, 5.846], [3.866, 1.414, 7.357], [3.478, 0.029, 10.783], [7.415, 10.426, 16.803], [5.513, 8.206, 5.232], [3.991, 5.369, 15.501], [8.765, 9.824, 6.164], [5.03, 0.634, 8.173], [2.208, 0.648, 5.408], [10.047, 8.357, 11.054], [3.727, 9.358, 11.868], [5.657, 7.215, 8.871], [6.593, 10.267, 11.736], [8.429, 1.499, 9.715], [8.962, 6.721, 6.355], [0.48, 7.016, 10.812], [8.94, 5.704, 7.635], [10.147, 10.12, 5.32], [1.855, 6.198, 11.153], [7.987, 1.631, 8.151], [7.657, 6.452, 5.385], [0.04, 3.918, 8.792], [5.44, 9.821, 7.282], [5.764, 9.775, 5.675], [8.961, 4.293, 8.432], [3.673, 1.347, 11.696], [6.826, 8.724, 11.301], [0.487, 1.335, 8.924], [3.611, 1.467, 5.756], [2.461, 5.691, 5.243], [4.17, 7.948, 12.54], [8.666, 0.412, 7.354], [9.013, 1.83, 11.203], [1.766, 6.825, 7.49], [0.853, 10.267, 8.986], [6.324, 6.992, 7.429], [7.954, 4.406, 9.687], [0.514, 4.585, 13.483], [6.371, 1.542, 8.224], [6.106, 6.777, 5.823], [9.674, 0.58, 11.966], [8.414, 3.063, 7.502], [5.112, 5.533, 5.42], [9.035, 10.068, 14.233], [1.471, 6.856, 5.881], [6.344, 8.354, 9.764], [10.263, 9.293, 9.723], [4.819, 0.511, 5.08], [3.16, 6.89, 11.823], [8.879, 8.308, 6.76], [5.55, 3.408, 10.648], [3.632, 4.993, 7.467], [3.628, 3.132, 5.434], [0.191, 8.861, 12.461], [10.301, 2.801, 11.048], [10.271, 10.25, 13.22], [5.793, 7.802, 12.25], [1.202, 9.896, 5.826], [1.726, 8.403, 5.346], [6.544, 4.682, 10.451], [1.096, 9.805, 7.43], [4.09, 7.516, 8.51], [7.354, 10.024, 5.347], [7.777, 2.41, 12.075], [2.253, 2.967, 10.088], [0.746, 2.766, 9.703], [10.402, 6.494, 5.614], [4.19, 9.468, 22.486], [9.447, 9.463, 22.498], [5.336, 0.714, 22.92], [0.756, 9.964, 17.501], [1.713, 7.821, 19.313], [0.41, 2.462, 21.102], [2.89, 2.961, 16.562], [5.662, 5.966, 21.101], [5.333, 4.217, 22.916], [6.975, 7.704, 19.372], [4.186, 5.964, 22.486], [8.192, 2.463, 20.916], [5.291, 0.13, 16.533], [1.528, 0.714, 21.384], [1.635, 4.048, 19.181], [8.083, 8.946, 15.532], [6.771, 0.749, 19.319], [10.23, 6.676, 16.206], [0.413, 9.464, 21.103], [8.188, 5.966, 20.915], [9.558, 10.408, 18.577], [6.066, 8.911, 15.301], [3.712, 0.381, 15.315], [1.522, 7.713, 21.38], [7.587, 6.076, 18.301], [6.289, 2.58, 18.568], [6.42, 5.944, 16.698], [2.896, 0.719, 22.859], [2.122, 1.721, 15.023], [0.09, 7.709, 22.914], [2.378, 6.027, 18.754], [5.332, 7.715, 22.917], [10.49, 8.691, 16.198], [3.764, 2.676, 14.004], [8.151, 0.715, 22.877], [3.646, 9.068, 18.86], [4.187, 2.464, 22.488], [8.362, 7.984, 17.362], [2.935, 5.961, 20.897], [1.159, 0.279, 13.902], [1.524, 4.212, 21.381], [2.941, 9.475, 20.899], [1.131, 3.188, 14.02], [5.668, 9.467, 21.107], [2.944, 2.396, 18.552], [9.333, 5.511, 17.552], [2.893, 4.216, 22.855], [9.444, 2.46, 22.498], [0.408, 5.962, 21.098], [5.748, 2.166, 16.644], [8.147, 7.715, 22.872], [6.778, 4.215, 21.398], [0.089, 4.211, 22.916], [4.122, 0.706, 18.317], [2.94, 2.462, 20.898], [8.296, 2.595, 17.837], [2.893, 7.716, 22.849], [1.484, 0.892, 19.222], [7.692, 9.501, 18.639], [1.437, 4.982, 12.162], [9.442, 5.961, 22.497], [0.828, 1.22, 16.643], [8.146, 4.214, 22.872], [8.196, 9.472, 20.916], [4.727, 3.534, 15.444], [0.094, 0.712, 22.919], [4.037, 7.025, 18.356], [6.782, 0.716, 21.401], [5.403, 9.083, 17.846], [5.667, 2.465, 21.108], [6.777, 7.716, 21.398], [1.544, 6.203, 17.022], [2.786, 9.545, 14.23], [0.662, 5.684, 14.675], [9.433, 4.512, 13.18], [8.592, 7.009, 14.86], [3.832, 7.946, 14.11], [6.292, 3.645, 14.186], [6.966, 4.351, 19.257], [2.425, 2.86, 11.999], [7.608, 5.293, 13.78], [8.414, 8.202, 11.32], [4.513, 3.512, 18.734], [2.144, 5.036, 15.685], [3.816, 3.735, 9.644], [4.758, 7.249, 16.121], [6.908, 5.368, 11.855], [2.612, 9.225, 17.255], [9.931, 2.209, 18.733], [5.776, 1.83, 12.262]]}, "structure_after_r2SCAN": {"cell_angstrom": [10.5, 10.5, 28.0], "elements": "O O O Si O Si O Si O O O Si Si O Si O Si O O Si O O O Si Si O O O Si Si O Si O Si O Si O Si O Si O O Si O Si O O O O Si O O O O O O O O O O Si O Si O Si O O O O O Si O Hf Hf O Hf O O O O O O Hf O Hf Hf O Hf O Hf O O O O O Hf Hf Hf O O Hf O Hf O O O O Hf Hf O O O Hf O O O Hf O O Hf O O O Hf O O O O O O Hf O Hf O O O Hf O O Hf O O Hf O Li O O O O O O Li Ce O O Li Li Ce O O Ce Ce", "tags": "111010011010001111101001000000111001010101100100101101010011110010001110222112122122121111221112111212121121212122121122212221212111212212121221111111111111111111", "positions_angstrom": [[2.524, 5.634, 9.685], [4.606, 0.229, 9.653], [2.126, 10.198, 9.99], [3.048, 6.274, 8.311], [5.719, 5.849, 9.681], [3.704, 4.766, 5.846], [3.866, 1.414, 7.357], [3.461, 0.082, 10.8], [7.811, 10.206, 16.56], [5.513, 8.206, 5.232], [4.189, 5.261, 15.472], [8.765, 9.824, 6.164], [5.03, 0.634, 8.173], [2.208, 0.648, 5.408], [10.063, 8.334, 10.977], [3.722, 9.391, 11.884], [5.673, 7.254, 8.863], [6.623, 10.289, 11.719], [8.433, 1.515, 9.717], [8.962, 6.721, 6.355], [0.442, 6.953, 10.735], [8.94, 5.704, 7.635], [10.147, 10.12, 5.32], [1.842, 6.18, 11.059], [7.987, 1.631, 8.151], [7.657, 6.452, 5.385], [0.04, 3.918, 8.792], [5.44, 9.821, 7.282], [5.764, 9.775, 5.675], [8.961, 4.293, 8.432], [3.65, 1.38, 11.746], [6.858, 8.771, 11.208], [0.457, 1.326, 8.872], [3.611, 1.467, 5.756], [2.461, 5.691, 5.243], [4.205, 7.923, 12.387], [8.666, 0.412, 7.354], [9.07, 1.831, 11.181], [1.766, 6.825, 7.49], [0.857, 10.272, 8.97], [6.324, 6.992, 7.429], [7.963, 4.414, 9.694], [0.803, 4.433, 13.386], [6.371, 1.542, 8.224], [6.106, 6.777, 5.823], [9.773, 0.555, 11.867], [8.414, 3.063, 7.502], [5.112, 5.533, 5.42], [9.363, 10.112, 14.184], [1.471, 6.856, 5.881], [6.397, 8.452, 9.657], [10.272, 9.266, 9.657], [4.819, 0.511, 5.08], [3.122, 6.93, 11.708], [8.879, 8.308, 6.76], [5.583, 3.492, 10.742], [3.632, 4.993, 7.467], [3.628, 3.132, 5.434], [0.302, 8.829, 12.339], [10.376, 2.782, 11.013], [10.503, 10.257, 13.067], [5.794, 7.798, 12.054], [1.202, 9.896, 5.826], [1.726, 8.403, 5.346], [6.6, 4.752, 10.518], [1.096, 9.805, 7.43], [4.09, 7.516, 8.51], [7.354, 10.024, 5.347], [7.87, 2.417, 12.1], [2.301, 2.905, 9.941], [0.772, 2.745, 9.632], [10.402, 6.494, 5.614], [4.701, 9.292, 22.21], [9.957, 9.288, 22.222], [5.847, 0.54, 22.644], [1.259, 9.715, 17.223], [2.219, 7.702, 19.04], [0.921, 2.288, 20.825], [3.152, 2.764, 16.4], [6.173, 5.791, 20.825], [5.843, 4.042, 22.639], [7.429, 7.486, 19.085], [4.697, 5.789, 22.209], [8.703, 2.288, 20.639], [5.67, -0.063, 16.253], [2.038, 0.54, 21.107], [2.196, 3.89, 18.941], [8.418, 8.785, 15.234], [7.311, 0.562, 19.056], [10.553, 6.549, 15.981], [0.924, 9.289, 20.827], [8.698, 5.791, 20.638], [10.036, 10.191, 18.287], [6.396, 8.76, 14.998], [4.074, 0.186, 15.033], [2.033, 7.538, 21.103], [7.901, 5.862, 17.933], [6.83, 2.348, 18.257], [6.738, 5.695, 16.314], [3.407, 0.544, 22.582], [2.555, 1.578, 14.778], [0.6, 7.534, 22.637], [2.84, 5.875, 18.492], [5.843, 7.54, 22.64], [10.954, 8.53, 15.92], [4.275, 2.57, 14.053], [8.661, 0.54, 22.6], [4.146, 8.905, 18.626], [4.698, 2.289, 22.212], [8.795, 7.771, 17.043], [3.446, 5.786, 20.62], [1.444, 0.258, 13.64], [2.034, 4.037, 21.105], [3.452, 9.3, 20.622], [1.641, 3.122, 13.821], [6.178, 9.292, 20.83], [3.432, 2.246, 18.354], [9.592, 5.263, 17.164], [3.404, 4.041, 22.578], [9.955, 2.285, 22.222], [0.918, 5.786, 20.822], [6.259, 1.877, 16.355], [8.658, 7.54, 22.595], [7.289, 4.04, 21.121], [0.6, 4.036, 22.639], [4.611, 0.551, 18.115], [3.451, 2.287, 20.621], [8.766, 2.404, 17.518], [3.404, 7.542, 22.572], [1.955, 0.725, 18.931], [8.114, 9.27, 18.348], [1.504, 4.895, 11.982], [9.952, 5.786, 22.221], [1.225, 0.964, 16.386], [8.657, 4.039, 22.595], [8.707, 9.297, 20.639], [5.089, 3.484, 15.618], [0.604, 0.537, 22.642], [4.5, 6.855, 18.073], [7.293, 0.541, 21.124], [5.887, 8.909, 17.608], [6.177, 2.29, 20.831], [7.288, 7.541, 21.122], [1.812, 6.037, 16.887], [2.966, 9.468, 13.937], [1.018, 5.587, 14.492], [9.732, 4.148, 13.324], [8.975, 6.9, 14.564], [3.95, 7.822, 13.979], [6.535, 3.59, 14.225], [7.395, 4.152, 18.962], [2.395, 2.845, 11.81], [7.925, 5.062, 13.788], [8.438, 8.233, 11.282], [5.042, 3.38, 18.049], [2.386, 4.82, 15.536], [3.852, 3.753, 9.579], [5.004, 7.148, 15.831], [7.064, 5.389, 11.92], [3.17, 9.06, 16.975], [10.373, 1.874, 18.428], [5.814, 1.888, 12.32]]}, "run_times": ["melt and quench of 2 cells with the learned potential PET-MAD, 64 runs (162 atoms): 2,129 to 5,358 s each on 4 vCPUs (AMD EPYC, Intel Xeon).", "r²SCAN relaxation, 128 runs (162 atoms): 332 to 5,263 s each on 16 vCPUs (AMD EPYC, Intel Xeon).", "HSE06 single point, 4 runs (162 atoms): 456 to 1,578 s each on 16 vCPUs (AMD EPYC, Intel Xeon)."]}